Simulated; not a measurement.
{"formula": "SrSmAlO4", "space_group": "I4mm", "property": "relaxed structure and formation energy", "method": {"name": "r²SCAN", "program": "our DFT code", "known_error": "On compounds of trivalent lanthanides with 4f in the core in our tests, it missed measured volumes by 1.5% and five formation enthalpies by 0.1 eV per atom on average. Its competing phases and elements may have used any of our builds. Put on one zero, their energies agreed within 0.13 meV per atom in nine of ten, but about one magnetic run in fifty ended in another state."}, "notes": ["A learned potential took the relaxation's first steps, and DFT finished it. No distortion of lower symmetry was looked for, except any that an order of spins or orbitals brings, so the crystal may be unstable against one.", "The hull is built from a list of measured and predicted phases of these elements, in the same method. Most of those were relaxed by a learned potential and then loosely by DFT, which in a few left the potential's cell as it was.", "A label such as O1 counts that element's sites, in the structure's order.", "The formation energy is relative to fcc Sr (ferromagnetic in r²SCAN, unlike the real metal; the moments lower that metal by about 8 meV per Sr atom), rhombohedral Sm, fcc Al and O₂ molecules.", "Our list of phases has no other structure of this formula, so none was compared.", "The relaxed crystal is itself among the listed phases, one from the Materials Project.", "Sm is calculated as trivalent, with its 4f electrons held in the core, so their moment and levels are left out. Its PAW file is pslibrary's, regenerated with an added f projector that was set by agreement with VASP.", "Holding 4f in the core leaves false steps in formation energy from one lanthanide to the next. In our tests against measurement, and relative to La₂O₃, the sesquioxides in plain r²SCAN are bound too weakly by 0.4 eV for each Pr, 0.25 for Nd and 0.1 for Sm, and too strongly by up to 0.1 for Tb to Er and 0.2 for Tm. Gd's and Lu's, with 4f in the valence, are 0.15 and 0.2 too weak on that scale. The steps are smaller in alloys. The energy above the hull mostly cancels these steps. A frozen 4f shell overstates the lanthanides' contraction. In our r²SCAN tests against measured cells, insulators' volumes were typically 2% too large with Pr or Nd and 1 to 2% too small with Dy to Tm, against 0.5% too large with Y, La or Lu. Sm's empty 4f level may really lie below the conduction band, and narrow the gap.", "The gap in r²SCAN is usually too narrow, unless a real 4f level lies inside it."], "values": {"formation_energy_eV_per_atom": -3.445, "energy_above_hull_meV_per_atom": 8, "band_gap_eV": 3.95, "gap_is_direct": false, "least_direct_gap_eV": 4.21, "density_g_per_cm3": 6.44, "volume_Å3_per_atom": 12.11, "magnetic_order_without_4f_moments": "none", "dimensions_of_bonding": 3, "is_polar": true, "nearest_neighbours_Å": {"Al–O": 1.86, "Sm–O": 2.37, "Sr–O": 2.39}, "neighbours": {"Sr": "9 O (1 at 2.39, 4 at 2.63 and 4 at 2.64 Å)", "Sm": "9 O (1 at 2.37, 4 at 2.47 and 4 at 2.64 Å)", "Al": "6 O (4 at 1.86 and 2 at 2.01 Å) [AlO₆ octahedron, angles 86 to 94°]", "O1": "1 Al at 2.01 Å, 1 Sm at 2.37 Å and 4 Sr at 2.64 Å", "O2": "1 Al at 2.01 Å, 1 Sr at 2.39 Å and 4 Sm at 2.64 Å", "O3": "2 Al at 1.86 Å (172° apart), 2 Sm at 2.47 Å and 2 Sr at 2.63 Å"}, "shortest_distances_of_other_pairs_Å": {"Sr–Al": 3.15, "Sm–Al": 3.16, "Sr–Sm": 3.48, "Sr–Sr": 3.72, "Sm–Sm": 3.72, "Al–Al": 3.72}, "lowest_mixture_of_other_formulas": [{"formula": "SrSm2Al2O7", "space_group": "I4/mmm", "share_of_atoms": 0.857, "formation_energy_eV_per_atom": -3.533, "structure_is_from": "our own calculations"}, {"formula": "SrO", "space_group": "Fm-3m", "share_of_atoms": 0.143, "formation_energy_eV_per_atom": -2.976, "structure_is_from": "the Materials Project"}], "energy_above_that_mixture_meV_per_atom": 8}, "structure": {"cell": {"a": 3.717, "c": 12.271}, "sites": [["Sr", "2a", 0, 0, 0], ["Sm", "2a", 0, 0, 0.2838], ["Al", "2a", 0, 0, 0.6412], ["O", "2a", 0, 0, 0.4771], ["O", "2a", 0, 0, 0.805], ["O", "4b", 0, 0.5, 0.1512]], "relaxed_in": "r²SCAN", "before_relaxation": {"source": "a calculated one from the Materials Project", "space_group": "I4mm", "cell": {"a": 3.718, "c": 12.28}, "sites": [["Sr", "2a", 0, 0, 0], ["Sm", "2a", 0, 0, 0.2838], ["Al", "2a", 0, 0, 0.6414], ["O", "2a", 0, 0, 0.4773], ["O", "2a", 0, 0, 0.8046], ["O", "4b", 0, 0.5, 0.1512]]}}, "notes_on_the_results": {"notes": ["Through its 9 O, Sr shares faces with 4 Sr, 1 Sm and 4 Al, edges with 4 Sm, and corners with 4 Sr, 4 Sm and 1 Al. Through its 9 O, Sm shares faces with 1 Sr, 4 Sm and 4 Al, edges with 4 Sr, and corners with 4 Sr, 4 Sm and 1 Al. Through its 6 O, Al shares faces with 4 Sr and 4 Sm, and corners with 1 Sr, 1 Sm and 4 Al (Al–O–Al 172°).", "No moments survive from a start with parallel spins.", "The band gap is indirect, from the zone-boundary point k = (0.5, 0.5, 0.5) to the zone-boundary point k = (0, 0, 1). The least direct gap lies at the zone-boundary point k = (0, 0, 1). Here k is in the reciprocal axes of the conventional cell."]}, "run_times": {"relaxation_and_ground_state": ["Our DFT code, r²SCAN single point, 2 runs (7 atoms): 7 s (100 k-points, spin-polarised) and 13 s (512 k-points) on 4 vCPUs (Intel Xeon).", "Our DFT code, r²SCAN relaxation (7 atoms, 100 k-points, 6 steps): 18 s on 4 vCPUs (AMD EPYC).", "Our DFT code, r²SCAN single point with band energies, 2 runs (7 atoms, 100 k-points): 5 s (bands at 12 k-points) and 10 s (bands at 87 k-points) on 4 vCPUs.", "Together these used 3.5 vCPU-minutes."]}}